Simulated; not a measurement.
{"formula": "YIr", "space_group": "Pm-3m", "property": "relaxed structure and ground state", "method": {"name": "r²SCAN", "program": "ABINIT 10.8.3", "in_general": "The crystal is relaxed with density functional theory in ABINIT, a plane-wave PAW code, using r²SCAN, a meta-GGA functional, with spin. DFT starts from a learned potential's guess (PET-MAD or PET-OMat) where that lies near the starting structure, and from the starting structure too where the guess goes far. A few collinear magnetic orders are tried wherever a moment survives, and the relaxation keeps the starting symmetry unless such an order lowers it. All this is at 0 K, for perfectly ordered crystals, without zero-point energy, spin–orbit coupling, a Hubbard U or long-range dispersion forces. ABINIT's PAW files are the JTH set, which was made with PBE."}, "values": {"volume_Å3_per_atom": 19.94, "density_g_per_cm3": 11.7, "formation_energy_eV_per_atom": -0.882, "band_gap_eV": 0.0, "magnetic_order": "antiferromagnetic", "net_spin_moment_μB_per_formula_unit": 0.0, "largest_atomic_spin_moment_μB": 0.23}, "structure": {"cell": {"a": 3.417}, "sites": [["Y", "1a", 0, 0, 0], ["Ir", "1b", 0.5, 0.5, 0.5]], "relaxed_in": "r²SCAN", "starting_structure": "a measured one from the Crystallography Open Database", "before_relaxation": {"space_group": "Pm-3m", "cell": {"a": 3.4}, "sites": [["Y", "1a", 0, 0, 0], ["Ir", "1b", 0.5, 0.5, 0.5]]}}, "measured": ["Measured at an unlisted temperature: a = 3.400 Å (Zeitschrift für Metallkunde 80, 192, 1989; COD 1523282). The relaxed volume is 1.5% larger."], "notes_on_the_results": {"notes": ["Relaxed YIr: space group Pm-3m, 2 atoms in the primitive cell, 19.94 Å³ per atom, 11.70 g/cm³", "Neighbours: Y has 8 Ir at 2.96 Å and 6 Y at 3.42 Å. Ir has 8 Y at 2.96 Å and 6 Ir at 3.42 Å.", "Formation energy: −0.882 eV per atom, from hcp Y (space group P6_3/mmc, ferromagnetic in r²SCAN, unlike the real metal; the moments lower it by about 40 meV per atom) and fcc Ir (space group Fm-3m).", "Magnetism: undecided, since the lowest states are too close to rank with confidence. The results here are for one of them, which is antiferromagnetic, with no net moment. Spins are opposed in 1/3 of the Ir–Ir pairs at 3.42 Å and in 2/3 at 4.83 Å. The spins form alternating (100) layers, 3.4 Å apart. The moments within atomic spheres, whose radii are about 0.4 of each atom's shortest bond and so grow with it, are Ir ±0.23 μB. DFT often gives a metal weak moments that the real one lacks, so these may not be real.", "This is the lowest state found from six collinear starts. On the structure relaxed from parallel spins, rougher runs with fewer k-points give the states these energies in meV per Ir, by the share of Ir–Ir pairs that are opposed: parallel, 0; this order (1/3 at 3.42 Å), +20. With each relaxed and with the full k-points, this state lies 3.7 meV per Ir below parallel spins.", "This order strains the crystal by up to 0.9%, which is averaged out in the structure above.", "Band gap (r²SCAN): none, as the valence and conduction bands overlap, by at least 0.45 eV. The density of states at the Fermi level, averaged over about 0.1 eV, is 0.24 per eV per atom."]}, "run_times": {"this_calculation": ["ABINIT, r²SCAN single point, 10 runs (light settings): from 36 s (2 atoms, 108 k-points, spin-polarised) to 8.7 min (8 atoms, 256 k-points, spin-polarised) on 16 vCPUs, summing to 26 min.", "The learned potential PET-OMat, finite-difference Hessian to precondition DFT's relaxation, 6 runs: from 6 s to 9 s (both of those: 2 atoms) on 4 vCPUs (AMD EPYC), summing to 43 s.", "ABINIT, r²SCAN relaxation, 6 runs (spin-polarised): from 2.0 min (2 atoms, 1,372 k-points, 2 steps) to 18 min (4 atoms, 1,728 k-points, 3 steps) on 16 vCPUs, summing to 48 min.", "ABINIT, r²SCAN single point with band energies (4 atoms, 1,728 k-points, bands at 708 k-points, spin-polarised): 12 min on 16 vCPUs (AMD EPYC).", "Together these used 23 vCPU-hours."]}}